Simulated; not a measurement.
{"film": "amorphous InGaZnO₄ of low density (5.53 g/cm³)", "defect": "one added H", "method": "Plane-wave PAW DFT in VASP 6.6.1, with the potentials In_d, Ga_d_GW, Zn, O and H, at 450 eV, in a periodic amorphous cell of about 72 metal atoms, made self-consistent at the one k-point (¼, ¼, ¼). Each run begins with a rough one in PBEsol, which in a charged cell gives a BRMIX warning, as it starts from neutral atoms. Every run is a single point at a structure that r²SCAN relaxed in our DFT code, in a cell that a learned potential had quenched. A defect's structure is a minimum from a search about one site. It needn't be the lowest there, nor its charge the stable one. The cell has one defect for about 100 O, and a uniform background cancels any charge. Its O are matched to the perfect film's by the least movement, which also names any vacant site, and a distance from the defect is from the nearest of that site and its H. r²SCAN and LAK are meta-GGAs, and HSE06 is a screened hybrid. A quadrupole coupling, as NMR sees it, is C_Q = eQV_zz/h, where V_zz is the largest principal value in size of the electric field gradient at the nucleus, with the atoms at rest and no spin. η is that tensor's asymmetry, from 0 to 1, and near 1 the sign of C_Q means little. Q is 2.85783 for ²H, −25.58 for ¹⁷O, 772 for ¹¹⁵In, 107 for ⁷¹Ga and 122 for ⁶⁷Zn, in mb (Pyykkö, Mol. Phys. 116, 1328, 2018), the last good to 8%. The cores are frozen, so their polarisation is left out. The atoms described are any H, any hydroxyl's O, the nearest metal to any H on metal and, where electrons are trapped, the nearby metal or pair of metals whose spheres gain most s electrons in r²SCAN. Beside an H, those must also match the metals that hold the electrons in our DFT code. If that leaves no O or no metal, the most changed one is added, which is that within 4 Å whose 1s level the defect moves most, up or down. In, Ga and Zn count as bonded to O within 2.65, 2.35 and 2.5 Å, and to H within 2.45, 2.2 and 2.25, and H to O within 1.3.", "film's_making": "The film is modelled by 8 cubic, periodic and stoichiometric cells of 168 atoms, with no surface and no hydrogen of their own. A learned potential cooled each from a melt, at 10 K/ps from 1,900 to 700 K, in a swollen box that it then released, which left it less dense, with wider voids. r²SCAN relaxed the cells to zero pressure, though a cube keeps a shear stress of about 1 GPa, and aged them: it put a vacancy (neutral, and +2) or a proton at each O, or a hydride beside each metal atom, relaxed, undid that and relaxed again, and kept any form that was over 0.04 eV lower with no O–O or metal–metal bond. A wider search can still find lower ones. A sputtered or ALD film isn't made so, and its structure may differ.", "known_errors": "Against PySCF's r²SCAN with all electrons in 11 small molecules, the gradients at In, Ga and Zn were on average 10 to 12% too small with the usual potentials, and 2 to 4% with semicore ones, which free the next s and p shells. With either they were about 4% too small at O, and 3% too large at H. In four cells of amorphous InGaZnO₄, semicore potentials raised In's by 10%, Ga's by 9% and Zn's by 4%. No value here is corrected for that. In five defects' cells with the usual potentials, a cutoff of 600 eV or four k-points moved an element's in r²SCAN by under 1% on average. No larger cell was tried, and no second code has repeated a film.", "lab_check": "Against seven measured couplings of Zn, Ga and O in crystalline oxides and hydroxides, r²SCAN's median miss was 20%, which misses our bar of 15%, LAK's 20% and HSE06's 18%. r²SCAN's were 20 to 26% too small at three Ga, 43% at the one Zn, and up to 17% too large at three O. With semicore potentials, which we tried afterwards, its median miss was 18%. We found none at In or H, or in a film.", "series": "Quadrupole couplings: added H atoms in amorphous InGaZnO₄ of low density (5.53 g/cm³)", "cell": {"name": "cell 8, site 85", "atoms_with_no_defect": "In24 Ga24 Zn24 O96", "side_Å": 13.19, "film's_density_g/cm³": 5.53}, "charge": "−1", "hydrogen_is": "H on metal", "atoms_within_4_Å_of_the_defect_or_described_below,_by_their_numbers_in_this_cell,_xyz_in_Å": "H 168: 0.00 0.00 0.00; In 16: 1.57 -0.28 1.19; In 5: -1.57 0.66 1.05; Zn 56: 0.96 1.97 -1.01; O 164: -0.02 0.07 2.48; O 157: -0.65 2.57 -0.03; O 125: -2.35 0.75 -1.06; O 126: 2.17 1.57 0.39; O 131: 1.14 0.56 -2.42; O 85: -0.24 -1.78 -2.12; O 137: -2.18 -1.43 1.10; Zn 57: 1.65 -1.30 -1.99; O 117: 2.45 -1.55 -0.18; In 21: -1.00 -0.02 -2.92; O 119: 0.64 -2.87 1.66; Ga 28: -1.19 -2.77 1.94; In 18: -1.99 2.80 -1.65; Zn 69: 2.03 -3.44 0.18", "about_this_form": ["This form came from a search for H on metal, which usually isn't the lowest at this charge: in r²SCAN a hydroxyl beside a metal–metal bond is often lower."], "nuclei": [{"nucleus": "²H of atom 168", "is": "an H on metal", "neighbours_(and_how_many_O_each_metal_has)": "In at 1.99 Å (4 O), In at 2.00 Å (5 O); nearest O at 2.48 and 2.65 Å", "C_Q_MHz": {"r²SCAN": 0.028, "LAK": 0.03, "HSE06": 0.029}, "η": {"r²SCAN": 0.86, "LAK": 0.86, "HSE06": 0.83}}, {"nucleus": "¹⁷O of atom 164", "is": "the most changed O within 4 Å", "neighbours_(and_how_many_O_each_metal_has)": "Ga at 1.82 Å (4 O), In at 2.07 Å (4 O), In at 2.20 Å (5 O)", "from_the_defect_Å": 2.48, "in_the_perfect_film": "Ga at 1.88 Å (5 O), In at 2.07 Å (5 O), In at 2.16 Å (6 O)", "moved_from_there_Å": 0.21, "in_the_perfect_film_in_r²SCAN": {"C_Q_MHz": 6.87, "η": 0.1}, "C_Q_MHz": {"r²SCAN": 5.94, "LAK": 5.61, "HSE06": 6.15}, "η": {"r²SCAN": 0.14, "LAK": 0.15, "HSE06": 0.13}}, {"nucleus": "¹¹⁵In of atom 16", "is": "the nearest metal to an H on metal", "neighbours": "O at 2.06, 2.07, 2.11 and 2.38 Å; H at 1.99 Å; nearest metal Zn at 3.21 Å", "from_the_defect_Å": 1.99, "in_the_perfect_film": "O at 2.05, 2.07, 2.13, 2.21 and 2.59 Å; nearest metal Ga at 3.22 Å", "moved_from_there_Å": 0.4, "in_the_perfect_film_in_r²SCAN": {"C_Q_MHz": -278, "η": 0.93}, "C_Q_MHz": {"r²SCAN": -257, "LAK": -254, "HSE06": -272}, "η": {"r²SCAN": 0.73, "LAK": 0.7, "HSE06": 0.72}}], "other_atoms_within_4_Å": {"columns": "the atom (and its neighbours), its distance from the defect in Å, C_Q in MHz in the perfect film in r²SCAN, the same here in r²SCAN, LAK and HSE06, and η here in r²SCAN", "rows": ["In 5 (5 O and 1 H, was 6 O) 2.00 -188 -199 -198 -214 0.46", "Zn 56 (4 O) 2.41 22.9 22.7 22.9 22.8 0.33", "O 157 (In3Zn) 2.65 -1.03 1.97 1.83 2.05 0.88", "O 125 (In3Ga) 2.68 -2.58 -2.33 -2.24 -2.40 0.29", "O 126 (In2Zn) 2.70 5.14 4.56 4.07 4.84 0.43", "O 131 (InGaZn2) 2.73 -2.73 -2.65 -2.53 -2.76 0.76", "O 85 (In2Zn) 2.78 5.06 5.53 5.05 5.81 0.37", "O 137 (InGa2) 2.83 5.82 5.73 5.30 5.99 0.18", "Zn 57 (4 O) 2.89 -14.0 -13.5 -13.6 -14.1 0.84", "O 117 (InZn3) 2.90 3.05 2.68 2.47 2.78 0.75", "In 21 (6 O) 3.09 -311 -312 -311 -332 0.65", "O 119 (Ga2Zn, was InGa2Zn) 3.38 4.03 4.10 3.85 4.28 0.46", "Ga 28 (4 O) 3.59 11.5 12.4 12.2 12.8 0.55", "In 18 (5 O) 3.81 -196 194 193 204 0.83", "Zn 69 (5 O) 4.00 -15.2 -16.5 -16.9 -17.0 0.64"]}, "run_times": ["r²SCAN ground state, with core levels and field gradients, in VASP, 2 runs (168 to 169 atoms): 925 to 961 s each on 16 vCPUs (AMD EPYC).", "LAK ground state, with core levels and field gradients, in VASP (169 atoms): 956 s on 16 vCPUs (AMD EPYC).", "HSE06 ground state, with core levels and field gradients, in VASP (169 atoms): 3,022 s on 16 vCPUs (Intel Xeon)."]}